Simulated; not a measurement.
{"formula": "RbKH2Cl4", "space_group": "I422", "property": "electric field gradients and quadrupole couplings", "method": {"name": "r²SCAN", "program": "dft", "known_error": "In our tests on 74 crystals, 83 quadrupole couplings of various elements lay typically 10% from the measured ones, and within 25% four times in five, though small ones can be far off."}, "notes": ["The gradients are for atoms at rest. Vzz is the tensor's principal value of largest size. A coupling is the size of eQVzz/h, for the isotope's tabulated quadrupole moment Q (Stone, IAEA, INDC(NDS)-0833, 2021).", "Our tests had no ²H.", "The remaining notes are on the crystal's structure and ground state.", "The gap of a halide in r²SCAN is typically 25 to 35% too narrow, by our tests."], "structure": {"cell": {"a": 7.017, "c": 8.114}, "sites": [["Rb", "2a", 0, 0, 0], ["K", "2b", 0, 0, 0.5], ["H", "4d", 0, 0.5, 0.25], ["Cl", "8j", 0.1568, 0.6568, 0.25]], "relaxed_in": "r²SCAN", "starting_structure": "a calculated one from the Open Quantum Materials Database"}, "values": {"sites": {"Rb": {"Vzz_1e21_V_per_m2": 0.65, "asymmetry": 0.0, "isotope": "87Rb", "quadrupole_coupling_size_MHz": 2.11, "highest_NQR_line_MHz": 1.05}, "K": {"Vzz_1e21_V_per_m2": 0.27, "asymmetry": 0.0, "isotope": "39K", "quadrupole_coupling_size_MHz": 0.388, "highest_NQR_line_MHz": 0.194}, "H": {"Vzz_1e21_V_per_m2": 0.53, "asymmetry": 0.01, "isotope": "2H", "quadrupole_coupling_size_MHz": 0.037, "highest_NQR_line_MHz": 0.028}, "Cl": {"Vzz_1e21_V_per_m2": 12.4, "asymmetry": 0.09, "Vzz_axis": "at right angles to c (towards a neighbouring H)", "isotope": "35Cl", "quadrupole_coupling_size_MHz": 24.5, "highest_NQR_line_MHz": 12.3}}}, "ground_state": {"method": "r²SCAN", "program": "dft", "energy_above_hull_meV_per_atom": 4, "magnetic_order": "none"}, "notes_on_the_results": {"notes": ["Among the atoms of Cl, Vzz lies along 2 different directions.", "By Löwdin's projections, Cl's p orbital along the axis of Vzz holds 1.65 electrons, and the two across it 1.96 each on average. These counts move charge from anions to cations, so they compare only between sites with like neighbours, and to about 0.03 electron. In our tests such counts followed large changes of a gradient, but not always those of about 10%."]}, "run_times": {"this_property": ["r²SCAN single point with electric field gradients (8 atoms, 192 k-points): 9 s on 4 vCPUs (Intel Xeon).", "r²SCAN single point (8 atoms, 192 k-points): 13 s on 4 vCPUs (Intel Xeon).", "Together these used 88 vCPU-seconds."]}}